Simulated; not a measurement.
{"formula": "Sc6Ge2SbTe3", "space_group": "C2/m", "property": "electric field gradients and quadrupole couplings", "method": {"name": "r²SCAN", "program": "dft", "known_error": "In our tests on 74 crystals, 83 quadrupole couplings of various elements lay typically 10% from the measured ones, and within 25% four times in five, though small ones can be far off."}, "notes": ["The gradients are for atoms at rest. Vzz is the tensor's principal value of largest size. A coupling is the size of eQVzz/h, for the isotope's tabulated quadrupole moment Q (Stone, IAEA, INDC(NDS)-0833, 2021). A site's number counts its element's sites in the structure's order.", "Spin–orbit coupling is left out, which can move the gradients at and beside Sb and Te. In our tests it moved some heavy elements' by next to nothing, and Bi's in Bi₂Se₃ by over half."], "caution": "Some of these results are doubtful; see the notes after them.", "values": {"sites": {"Sc1": {"Vzz_1e21_V_per_m2": 0.43, "asymmetry": 0.91, "isotope": "45Sc", "quadrupole_coupling_size_MHz": 2.3, "highest_NQR_line_MHz": 0.448}, "Sc2": {"Vzz_1e21_V_per_m2": 0.38, "asymmetry": 0.52, "isotope": "45Sc", "quadrupole_coupling_size_MHz": 2.0, "highest_NQR_line_MHz": 0.416}, "Sc3": {"Vzz_1e21_V_per_m2": -0.46, "asymmetry": 0.18, "isotope": "45Sc", "quadrupole_coupling_size_MHz": 2.45, "highest_NQR_line_MHz": 0.522}, "Ge": {"Vzz_1e21_V_per_m2": -0.77, "asymmetry": 0.88, "isotope": "73Ge", "quadrupole_coupling_size_MHz": 3.64, "highest_NQR_line_MHz": 0.566}, "Sb": {"Vzz_1e21_V_per_m2": 1.17, "asymmetry": 0.33, "Vzz_axis": "along a", "isotope": "121Sb", "quadrupole_coupling_size_MHz": 15.3, "highest_NQR_line_MHz": 4.51}, "Te1": {"Vzz_1e21_V_per_m2": 2.64, "asymmetry": 0.51}, "Te2": {"Vzz_1e21_V_per_m2": 2.14, "asymmetry": 0.25}}}, "structure": {"cell": {"a": 17.877, "b": 4.059, "c": 8.222, "beta": 103.9}, "sites": [["Sc", "4i", 0.1679, 0, 0.1125], ["Sc", "4i", 0.1752, 0, 0.5663], ["Sc", "4i", 0.4875, 0, 0.7488], ["Ge", "4i", 0.332, 0, 0.6639], ["Sb", "2a", 0, 0, 0], ["Te", "2c", 0, 0, 0.5], ["Te", "4i", 0.3365, 0, 0.1659]], "relaxed_in": "r²SCAN", "starting_structure": "a calculated one from the Alexandria database"}, "ground_state": {"method": "r²SCAN", "program": "dft", "energy_above_hull_meV_per_atom": 10, "magnetic_order": "none"}, "notes_on_the_results": {"notes": ["By Löwdin's projections, Sb's p orbital along the axis of Vzz holds 1.38 electrons, and the two across it 1.37 each on average. These counts move charge from anions to cations, so they compare only between sites with like neighbours, and to about 0.03 electron. In our tests an imbalance of under 0.2 electron followed the gradient poorly.", "At Sc1, Sc2, Sc3, Ge, Te1 and Te2, a coarser mesh of k-points may change the gradient by up to a quarter, or by 0.04 × 10²¹ V/m² where it is small.", "Where the asymmetry is near 1, Vzz's sign and axis say little."]}, "run_times": {"this_property": ["r²SCAN single point with electric field gradients, 2 runs (12 atoms): 10 s (288 k-points) and 28 s (756 k-points) on 16 vCPUs (AMD EPYC).", "r²SCAN single point (12 atoms, 288 k-points): 24 s on 16 vCPUs (AMD EPYC).", "Together these used 17 vCPU-minutes."]}}